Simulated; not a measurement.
{"formula": "AuAlS2", "space_group": "P2/c", "property": "Bader charges", "method": {"name": "r²SCAN, with Bader's analysis of the density", "program": "our DFT code", "known_error": "In our tests on over 100 crystals, our DFT code's and VASP's mean charges of an element differed by 0.01 e in the median, and by about 0.3 e at most, in perchlorates, where our DFT code's match a calculation with all the electrons."}, "notes": ["A Bader charge is not an oxidation state: in a salt it's usually smaller, and in an alloy it also counts how the atoms share the space.", "Our own script averages the atoms' charges, and gives any maximum of the density on a bond between two like atoms of a non-metal or metalloid to those atoms.", "The values leave out spin–orbit coupling.", "The remaining notes are on the crystal's structure and ground state.", "With spin–orbit coupling a gap in r²SCAN is usually too narrow, so it needn't be nearer the real one than the gap without."], "values": {"mean_charges_e": {"Au": 0.2, "Al": 2.36, "S": -1.28}, "mean_basin_volumes_Å3": {"Au": 23.8, "Al": 4.6, "S": 23.4}}, "structure": {"cell": {"a": 6.961, "b": 3.553, "c": 6.133, "beta": 97.28}, "sites": [["Au", "2a", 0, 0, 0], ["Al", "2f", 0.5, 0.2325, 0.25], ["S", "4g", 0.3134, 0.2468, 0.5529]], "relaxed_in": "r²SCAN", "starting_structure": "a calculated one from the Alexandria database"}, "ground_state": {"method": "r²SCAN", "program": "our DFT code", "energy_above_hull_meV_per_atom": 53, "magnetic_order": "none"}, "notes_on_the_results": {"notes": ["The remaining notes are on the crystal's structure and ground state.", "The crystal lies 53 meV per atom above another structure of this formula, one from OQMD in space group R-3m.", "At its size, the gap in r²SCAN is typically 20 to 40% too narrow, by our tests, and can be under half the real one."]}, "run_times": {"this_property": ["Our DFT code, r²SCAN single point with Bader charges (8 atoms, 252 k-points): 14 s on 4 vCPUs (Intel Xeon)."]}}